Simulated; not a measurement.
{"formula": "SmMgPd", "space_group": "P-62m", "property": "surface energy and work function", "of": {"face": "(1 1 -2 0)", "terminations": ["Mg, with 2 Sm at 0.24 Å beneath it as cut", "2 Mg, with 3 Pd at 0.91 Å beneath it as cut"]}, "method": {"name": "r²SCAN on a slab", "program": "our DFT code", "known_error": "In our r²SCAN tests, work functions were 0.2 eV too low on average and up to 0.7 (37 faces of 16 crystals), and five elements' mean surface energies within 21% of measurement; compounds' are untested."}, "notes": ["The surface stress is rough: in our test on one face of a metal, it went from 0.8 to 1.9 N/m with the mesh and the thickness.", "The cut breaks 18.9 Sm–Mg (3.30 to 3.40 Å), 9.4 Sm–Pd (3.04 to 3.15 Å) and 7.6 Mg–Pd (2.95 Å) bonds per nm², for the two new faces together.", "The slab's two sides differ, so its energy and stress are their means, and any pair of numbers is in the order of the terminations.", "The slab is bare and stoichiometric. A learned potential (PET-OMat) chose its cut and starting positions, from which r²SCAN relaxed it, with its middle held. A reconstruction may have been missed, and no other thickness was tried.", "The remaining notes are on the crystal's structure and ground state.", "Sm is calculated as trivalent, with its 4f electrons held in the core, so their moment and levels are left out. Its PAW file is pslibrary's, regenerated with an added f projector that was set by agreement with VASP."], "structure": {"cell": {"a": 7.595, "c": 4.025}, "sites": [["Sm", "3f", 0.4153, 0, 0], ["Mg", "3g", 0.7604, 0, 0.5], ["Pd", "1a", 0, 0, 0], ["Pd", "2d", "1/3", "2/3", 0.5]], "relaxed_in": "r²SCAN", "starting_structure": "a calculated one from the Materials Project", "slab": {"atoms": 27, "thickness_A": 11.4, "surface_cell": {"a": 4.02, "b": 13.16, "gamma": 90.0}}}, "values": {"mean_surface_energy_J_per_m2": 1.03, "work_function_eV": [3.01, 3.36], "mean_tensile_surface_stress_averaged_over_directions_N_per_m": 1.0, "outer_atoms_move_out_from_slab_middle_A": [{"Mg": 0.01}, {"Mg": -0.04}]}, "ground_state": {"method": "r²SCAN", "program": "our DFT code", "energy_above_hull_meV_per_atom": 0, "magnetic_order_without_4f_moments": "none"}, "notes_on_the_results": {"notes": ["Another cut of this face gives 1.09 J/m², as the mean of its two sides."]}, "run_times": {"this_property": ["The learned potential PET-OMat, first guess at the structure, which DFT may not use (9 atoms): 9 s on 4 vCPUs (Intel Xeon).", "The learned potential PET-OMat, screening and relaxations of candidate slabs, 3 runs (at most 112 atoms): from 24 s (1 face) to 3.0 min (10 faces) on 16 vCPUs (AMD EPYC), summing to 4.0 min.", "Our DFT code, r²SCAN relaxation in a fixed cell, 4 runs (cell with vacuum, 4 steps): from 28 s (18 atoms, 45 k-points) to 3.1 min (54 atoms, 18 k-points) on 16 vCPUs (AMD EPYC), summing to 4.6 min.", "Our DFT code, r²SCAN single point, 5 runs: from 35 s (18 atoms, 112 k-points, cell with vacuum) to 3.4 min (54 atoms, 42 k-points, cell with vacuum) on 16 vCPUs (AMD EPYC), summing to 6.8 min.", "Our DFT code, r²SCAN single point, 3 runs (9 atoms): from 43 s (1,088 k-points) to 2.4 min (1,260 k-points) on 4 vCPUs (AMD EPYC), summing to 5.4 min.", "Together these used 4.5 vCPU-hours.", "These runs were for 4 cuts of its faces together."]}}